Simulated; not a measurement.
{"material": "amorphous Al₀.₆Si₀.₄O₁.₀₃N₀.₄₄ on InP", "family": "amorphous insulators on silicon, germanium and other cubic channels", "design": {"channel": "InP", "host": "Al", "guest": "Si", "share": 0.4, "nitrogen": 0.3}, "what": "one cell of amorphous Al₀.₆Si₀.₄O₁.₀₃N₀.₄₄", "formula": "Al30N22O52Si20", "method": "Quenched from the melt with the learned potential PET-MAD, which also gave the vibrations, and relaxed with its cell in r²SCAN (our DFT code). The gap with vibrations is from one snapshot, so its difference from the gap at rest is noisy. A gap is at Γ. It passes over one filled level for every 20 anions, and up to as many empty ones that are spread over fewer than ten atoms. The optical permittivity is from r²SCAN in VASP.", "check_against_measurements": {"summary": "This method failed its check, against internal photoemission from one group on 12 channels and photoemission from seven groups on silicon. Between channels, a change in the insulator's conduction edge over the channel's valence edge was 0.68 eV off (root mean square), where 0.5 was allowed and predicting no change gives 0.70. A change of insulator was 0.69 eV off for electrons, against 0.64, and 0.87 for holes, against 0.92. Without silica, both were about twice as far off as predicting no change. Against internal photoemission, the conduction edges of insulators other than silica lay 0.5 eV too low on silicon, on average, and 0.5 eV too high on germanium. Barriers for holes were 0.7 eV too high on average, and Al₂O₃'s and HfO₂'s on silicon 0.9 to 2.3 eV too high. Nine of the alloy channels weren't compared, SiGe among them. The channel's gap, which the barrier for electrons subtracts, is unchecked, as are the density, the permittivity and the bonds.", "properties": {}}, "caveats": ["By our own rule, a cell is partly crystallised if its cations' strongest Bragg peak is over half a perfect crystal's. Glassy ones have 0.15 to 0.4 of it, and some lie between.", "The hybrid's gaps of these glasses can miss those of real films by about 2 eV either way. Silica's is 9.9 eV against a measured 8.9 (Afanas'ev and Stesmans, 2000)."], "quench_ps": 13.8, "partly_crystallised": false, "density_g_cm3": 2.589, "optical_permittivity_zz": 2.73, "gap_ev": {"r2scan": 4.082, "hse06": 5.029, "dielectric_dependent_pbe0": 6.83, "dielectric_dependent_pbe0_with_vibrations": 6.495}, "cations": {"Al": {"anions_around": 4.133, "median_bond_angstrom": 1.818}, "Si": {"anions_around": 4.0, "median_bond_angstrom": 1.688}}, "largest_force_left_ev_angstrom": 0.031, "structure_from_learned_potential": {"lattice_angstrom": [[11.746, 0.0, 0.0], [0.0, 11.746, 0.0], [0.0, 0.0, 11.746]], "sites_fractional": [["Al", 0.9767, 0.2599, 0.1348], ["Al", 0.5508, 0.6633, 0.2052], ["O", 0.345, 0.9471, 0.8311], ["Al", 0.774, 0.5957, 0.9876], ["N", 0.685, 0.585, 0.5361], ["N", 0.9067, 0.3168, 0.8589], ["N", 0.8383, 0.8177, 0.47], ["Si", 0.0101, 0.5945, 0.8957], ["Si", 0.646, 0.9062, 0.6629], ["N", 0.7797, 0.1653, 0.3843], ["Al", 0.1639, 0.4175, 0.1497], ["N", 0.4671, 0.9981, 0.221], ["Al", 0.6914, 0.2454, 0.0899], ["N", 0.071, 0.344, 0.0506], ["N", 0.4347, 0.2646, 0.2474], ["N", 0.5084, 0.5082, 0.146], ["Al", 0.5565, 0.6956, 0.524], ["Si", 0.0849, 0.8089, 0.7912], ["N", 0.5144, 0.0124, 0.9672], ["Si", 0.3126, 0.759, 0.1446], ["O", 0.5271, 0.3985, 0.6184], ["O", 0.0153, 0.6544, 0.0175], ["O", 0.6735, 0.1153, 0.1519], ["O", 0.0887, 0.5216, 0.2177], ["Si", 0.2827, 0.6205, 0.5237], ["Si", 0.0447, 0.3439, 0.9068], ["O", 0.9095, 0.0491, 0.2472], ["O", 0.1822, 0.8099, 0.8913], ["Al", 0.3889, 0.2857, 0.0946], ["O", 0.6887, 0.3388, 0.2181], ["O", 0.127, 0.8518, 0.6703], ["Al", 0.6766, 0.5263, 0.3906], ["Al", 0.6984, 0.8082, 0.0308], ["O", 0.1069, 0.217, 0.8839], ["O", 0.7017, 0.4681, 0.0068], ["Al", 0.938, 0.1544, 0.3648], ["O", 0.7032, 0.1943, 0.9279], ["N", 0.9796, 0.7621, 0.2669], ["Al", 0.0727, 0.0735, 0.5638], ["Al", 0.5518, 0.1664, 0.9212], ["O", 0.3026, 0.4139, 0.0746], ["O", 0.4146, 0.7247, 0.233], ["O", 0.2051, 0.3255, 0.2601], ["Al", 0.0863, 0.5665, 0.3528], ["O", 0.9026, 0.0896, 0.8756], ["Al", 0.3775, 0.5393, 0.0581], ["O", 0.6712, 0.6094, 0.2718], ["Si", 0.3084, 0.2794, 0.3344], ["O", 0.0846, 0.8056, 0.4358], ["O", 0.5616, 0.9743, 0.7486], ["N", 0.7863, 0.9013, 0.7097], ["N", 0.9635, 0.6059, 0.4455], ["Si", 0.4799, 0.9293, 0.851], ["Al", 0.5436, 0.3815, 0.2452], ["O", 0.3108, 0.1767, 0.0445], ["Al", 0.7554, 0.067, 0.2591], ["O", 0.2927, 0.6538, 0.059], ["O", 0.058, 0.1269, 0.1134], ["O", 0.4859, 0.5479, 0.9399], ["Al", 0.0785, 0.5483, 0.7005], ["Al", 0.5991, 0.2861, 0.6951], ["Al", 0.7906, 0.3126, 0.3277], ["O", 0.6688, 0.198, 0.6066], ["Al", 0.0588, 0.0694, 0.8326], ["N", 0.1233, 0.9732, 0.2731], ["Si", 0.9471, 0.7423, 0.408], ["Al", 0.8523, 0.4345, 0.7775], ["O", 0.2206, 0.5824, 0.4081], ["O", 0.0997, 0.1003, 0.6994], ["O", 0.4249, 0.5839, 0.5197], ["O", 0.7054, 0.9321, 0.3008], ["N", 0.583, 0.787, 0.3979], ["O", 0.9259, 0.4894, 0.6525], ["O", 0.2043, 0.7665, 0.2295], ["N", 0.5745, 0.8205, 0.1238], ["O", 0.8095, 0.7105, 0.0799], ["N", 0.3045, 0.1327, 0.3498], ["O", 0.5592, 0.6036, 0.7451], ["O", 0.9983, 0.9137, 0.8304], ["O", 0.7665, 0.9102, 0.9579], ["Si", 0.4448, 0.1162, 0.3017], ["Al", 0.6257, 0.5071, 0.6586], ["N", 0.5379, 0.3052, 0.0312], ["Si", 0.8404, 0.2068, 0.9198], ["Si", 0.021, 0.0045, 0.1728], ["Si", 0.4706, 0.9402, 0.087], ["O", 0.5399, 0.117, 0.4011], ["O", 0.9939, 0.8998, 0.0904], ["O", 0.7962, 0.4326, 0.416], ["Si", 0.1051, 0.8311, 0.2944], ["Si", 0.5682, 0.4497, 0.0235], ["O", 0.8686, 0.5547, 0.8809], ["O", 0.7103, 0.4079, 0.7337], ["O", 0.4896, 0.7873, 0.8675], ["O", 0.6631, 0.6848, 0.934], ["O", 0.3395, 0.3539, 0.4452], ["O", 0.5788, 0.7925, 0.6324], ["O", 0.9302, 0.2831, 0.2735], ["O", 0.5139, 0.2286, 0.7969], ["O", 0.1677, 0.0239, 0.9424], ["Al", 0.1901, 0.8483, 0.543], ["Al", 0.8521, 0.5319, 0.5246], ["O", 0.3008, 0.7562, 0.5314], ["N", 0.0751, 0.1521, 0.4278], ["Si", 0.5446, 0.6617, 0.8641], ["N", 0.0323, 0.6774, 0.7801], ["Al", 0.8503, 0.9425, 0.846], ["O", 0.849, 0.2336, 0.0608], ["Al", 0.172, 0.1642, 0.0109], ["Al", 0.5553, 0.88, 0.273], ["Si", 0.8367, 0.9267, 0.5758], ["Al", 0.4521, 0.432, 0.495], ["N", 0.0776, 0.4723, 0.8452], ["N", 0.3354, 0.8791, 0.0587], ["O", 0.9381, 0.0103, 0.5512], ["O", 0.2058, 0.5643, 0.6251], ["O", 0.5548, 0.4356, 0.384], ["Al", 0.9531, 0.7529, 0.112], ["N", 0.6941, 0.9661, 0.5297], ["Si", 0.2584, 0.9151, 0.9359], ["O", 0.1949, 0.9894, 0.497], ["Si", 0.1794, 0.0666, 0.377], ["Al", 0.6642, 0.122, 0.4852], ["Si", 0.7046, 0.8607, 0.4228]]}, "structure_after_r2scan": {"lattice_angstrom": [[11.543, 0.022, -0.071], [0.022, 11.597, 0.056], [-0.071, 0.056, 12.032]], "sites_fractional": [["Al", 0.9762, 0.2583, 0.1338], ["Al", 0.5592, 0.6621, 0.1947], ["O", 0.3441, 0.9526, 0.8363], ["Al", 0.7794, 0.5922, 0.9867], ["N", 0.6822, 0.5843, 0.5375], ["N", 0.9061, 0.318, 0.8603], ["N", 0.8375, 0.82, 0.4697], ["Si", 0.0125, 0.5963, 0.8911], ["Si", 0.6431, 0.9052, 0.663], ["N", 0.7784, 0.1666, 0.3837], ["Al", 0.1605, 0.4196, 0.148], ["N", 0.468, 0.9971, 0.2184], ["Al", 0.6907, 0.245, 0.0886], ["N", 0.0725, 0.34, 0.0483], ["N", 0.4342, 0.2663, 0.2452], ["N", 0.5109, 0.5102, 0.1416], ["Al", 0.5493, 0.6967, 0.5247], ["Si", 0.0928, 0.8095, 0.7899], ["N", 0.5189, 0.0143, 0.9663], ["Si", 0.3173, 0.7664, 0.1503], ["O", 0.5229, 0.3972, 0.6159], ["O", 0.0192, 0.6525, 0.0122], ["O", 0.6726, 0.1149, 0.152], ["O", 0.0795, 0.5228, 0.2121], ["Si", 0.277, 0.6195, 0.5165], ["Si", 0.0464, 0.3447, 0.9066], ["O", 0.906, 0.0481, 0.248], ["O", 0.1862, 0.8071, 0.8938], ["Al", 0.387, 0.2848, 0.0954], ["O", 0.6878, 0.3398, 0.2148], ["O", 0.1462, 0.8523, 0.6761], ["Al", 0.6744, 0.5309, 0.3931], ["Al", 0.7057, 0.8068, 0.0309], ["O", 0.11, 0.2176, 0.8841], ["O", 0.704, 0.4642, 0.0064], ["Al", 0.9375, 0.1554, 0.3614], ["O", 0.7013, 0.1943, 0.9278], ["N", 0.9907, 0.7456, 0.2741], ["Al", 0.0737, 0.0793, 0.5656], ["Al", 0.5482, 0.1707, 0.9196], ["O", 0.3008, 0.4158, 0.0761], ["O", 0.4278, 0.7357, 0.2342], ["O", 0.201, 0.3259, 0.2566], ["Al", 0.0762, 0.5742, 0.3427], ["O", 0.9034, 0.0895, 0.8743], ["Al", 0.3755, 0.5422, 0.057], ["O", 0.6739, 0.6107, 0.2734], ["Si", 0.3064, 0.2793, 0.3304], ["O", 0.0829, 0.8085, 0.4419], ["O", 0.561, 0.9739, 0.7495], ["N", 0.7861, 0.8977, 0.7082], ["N", 0.9603, 0.6023, 0.4477], ["Si", 0.4817, 0.9319, 0.8527], ["Al", 0.5434, 0.3856, 0.2458], ["O", 0.31, 0.1734, 0.0476], ["Al", 0.7492, 0.0665, 0.2626], ["O", 0.2909, 0.6571, 0.0734], ["O", 0.057, 0.1228, 0.1153], ["O", 0.4825, 0.549, 0.9408], ["Al", 0.0778, 0.5477, 0.6991], ["Al", 0.5965, 0.284, 0.6936], ["Al", 0.7893, 0.3153, 0.3251], ["O", 0.6657, 0.198, 0.604], ["Al", 0.0621, 0.0736, 0.8286], ["N", 0.1195, 0.9736, 0.2814], ["Si", 0.9464, 0.7406, 0.4129], ["Al", 0.8512, 0.435, 0.7768], ["O", 0.2135, 0.5836, 0.4023], ["O", 0.1002, 0.1097, 0.698], ["O", 0.4211, 0.5812, 0.5168], ["O", 0.6998, 0.931, 0.3051], ["N", 0.5777, 0.7871, 0.4034], ["O", 0.9257, 0.4882, 0.6545], ["O", 0.2158, 0.7744, 0.241], ["N", 0.582, 0.8214, 0.1219], ["O", 0.8138, 0.7028, 0.0832], ["N", 0.3038, 0.1314, 0.3459], ["O", 0.5611, 0.6007, 0.7503], ["O", 0.004, 0.9166, 0.8219], ["O", 0.7747, 0.9029, 0.9519], ["Si", 0.4452, 0.1149, 0.2981], ["Al", 0.622, 0.5069, 0.6582], ["N", 0.535, 0.3043, 0.0284], ["Si", 0.84, 0.2065, 0.92], ["Si", 0.0194, 0.0016, 0.1779], ["Si", 0.4776, 0.9436, 0.0858], ["O", 0.5396, 0.1171, 0.3978], ["O", 0.9958, 0.8915, 0.1024], ["O", 0.7936, 0.4315, 0.4169], ["Si", 0.1092, 0.8297, 0.3032], ["Si", 0.5679, 0.4487, 0.0224], ["O", 0.8687, 0.5563, 0.8768], ["O", 0.7078, 0.405, 0.7324], ["O", 0.4885, 0.7876, 0.8681], ["O", 0.6649, 0.6827, 0.9365], ["O", 0.3368, 0.3516, 0.4403], ["O", 0.5718, 0.7921, 0.6326], ["O", 0.9288, 0.2832, 0.2684], ["O", 0.5113, 0.2288, 0.7949], ["O", 0.1644, 0.0233, 0.9441], ["Al", 0.1929, 0.851, 0.5458], ["Al", 0.8505, 0.5279, 0.5268], ["O", 0.3018, 0.7563, 0.5227], ["N", 0.0736, 0.1562, 0.4303], ["Si", 0.5455, 0.6611, 0.8649], ["N", 0.0342, 0.6793, 0.7771], ["Al", 0.8535, 0.9408, 0.8408], ["O", 0.8488, 0.2332, 0.0577], ["Al", 0.1685, 0.1642, 0.013], ["Al", 0.546, 0.8686, 0.2735], ["Si", 0.836, 0.9251, 0.5773], ["Al", 0.4505, 0.4293, 0.4918], ["N", 0.0817, 0.4729, 0.844], ["N", 0.3384, 0.882, 0.0594], ["O", 0.9411, 0.0077, 0.5578], ["O", 0.2012, 0.5657, 0.6181], ["O", 0.5521, 0.4377, 0.3817], ["Al", 0.9613, 0.7406, 0.1179], ["N", 0.6913, 0.9667, 0.532], ["Si", 0.2592, 0.9159, 0.9388], ["O", 0.1978, 0.9937, 0.5003], ["Si", 0.1779, 0.0684, 0.3809], ["Al", 0.6631, 0.1241, 0.4843], ["Si", 0.6992, 0.8626, 0.4257]]}, "run_times": ["r²SCAN and HSE06 on the channel's crystal in our DFT code (8 atoms): 28 s on 16 vCPUs (AMD EPYC).", "melt, quench and vibrations of the glass with PET-MAD, 6 runs (124 atoms): 3,126 to 3,215 s each on 4 vCPUs (AMD EPYC).", "r²SCAN relaxation of the glass in our DFT code, 6 runs (124 atoms): 217 to 723 s each on 16 vCPUs (AMD EPYC).", "levels of the glass in our DFT code, once with HSE06 and twice with dielectric-dependent PBE0, 6 runs (124 atoms): 172 to 326 s each on 16 vCPUs (AMD EPYC, Intel Xeon).", "melt and quench of the insulator on the channel with PET-MAD, 10 runs (272 atoms): 812 to 1,761 s each on 16 vCPUs (AMD EPYC, Intel Xeon).", "r²SCAN relaxation of the stack in our DFT code, 10 runs (272 atoms): 129 to 688 s each on 16 vCPUs (AMD EPYC, Intel Xeon)."]}